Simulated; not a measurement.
{"formula": "Nb4B3C2", "space_group": "Cmcm", "property": "Bader charges", "method": {"name": "r²SCAN, with Bader's analysis of the density", "program": "our DFT code", "known_error": "In our tests on over 100 crystals, our DFT code's and VASP's mean charges of an element differed by 0.01 e in the median, and by about 0.3 e at most, in perchlorates, where our DFT code's match a calculation with all the electrons."}, "notes": ["Sites are numbered by element in the order of the structure's list, and are given only where an element's atoms differ by 0.05 e or more.", "A Bader charge is not an oxidation state: in a salt it's usually smaller, and in an alloy it also counts how the atoms share the space.", "Our own script averages the atoms' charges, and gives any maximum of the density on a bond between two like atoms of a non-metal or metalloid to those atoms.", "Electrons between the atoms, as in an electride, count as an atom's unless the density has a maximum there."], "structure": {"cell": {"a": 3.241, "b": 37.617, "c": 3.142}, "sites": [["Nb", "4c", 0, 0.0358, 0.25], ["Nb", "4c", 0, 0.6618, 0.25], ["Nb", "4c", 0, 0.7807, 0.25], ["Nb", "4c", 0, 0.8946, 0.25], ["B", "4c", 0, 0.4398, 0.25], ["B", "4c", 0, 0.4882, 0.25], ["B", "4c", 0, 0.5857, 0.25], ["C", "4c", 0, 0.7201, 0.25], ["C", "4c", 0, 0.8381, 0.25]], "relaxed_in": "r²SCAN", "starting_structure": "a measured one from the Crystallography Open Database"}, "values": {"mean_charges_e": {"Nb": 1.55, "B": -0.83, "C": -1.86}, "charges_of_unlike_sites_e": {"Nb1": 1.44, "Nb2": 1.64, "Nb3": 1.87, "Nb4": 1.26, "B1": -0.8, "B2": -0.74, "B3": -0.97, "C1": -1.82, "C2": -1.9}, "mean_basin_volumes_Å3": {"Nb": 11.6, "B": 8.8, "C": 11.6}}, "ground_state": {"method": "r²SCAN", "program": "our DFT code", "energy_above_hull_meV_per_atom": 0, "magnetic_order": "none"}, "run_times": {"this_property": ["Our DFT code, r²SCAN single point with Bader charges (18 atoms, 480 k-points): 11 s on 16 vCPUs (AMD EPYC)."]}}